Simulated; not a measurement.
{"formula": "Mg2C", "space_group": "Fm-3m", "property": "point defect", "of": {"defect": "P on C's site"}, "method": {"name": "HSE06 supercell at one k-point, with the atoms held where r²SCAN left them after a search in PBEsol, and corrected for its size", "program": "VASP 6.6.1, with our DFT code for the band gap and the permittivities, and pydefect 0.10.1 for the correction", "known_error": "Twenty donors' levels were 0.13 eV from measured ones on average, but the eight deeper than 0.1 eV were 0.3 off and the worst 1.2."}, "notes": ["Charges from +1 to −1 were calculated, in a supercell of 60 atoms whose images lie 10.1 Å apart. There, at one mean-value k-point, away from Γ, VASP relaxed nine defect structures with PBEsol, and then, with r²SCAN, the best at each charge that the defect held. A relaxation stops, often at its first step in the second functional, once it is predicted to gain under 4 meV more in the first or 8 meV in the second, and that gain is counted. One that runs out of steps may have up to 50 meV left. The size correction (after Kumagai and Oba) uses a static permittivity of 15.1.", "Only the nearest neighbours are listed, so longer bonds may be left out.", "A shallow level's depth isn't the hybrid's own, since the model takes its mass and permittivity from the study in r²SCAN.", "The remaining notes are on the crystal's structure and ground state.", "The gap in r²SCAN is typically 20 to 30% too narrow, by our tests."], "caution": "Some of these results are doubtful; see the notes after them.", "structure": {"cell": {"a": 5.422}, "sites": [["Mg", "8c", 0.25, 0.25, 0.25], ["C", "4a", 0, 0, 0]], "relaxed_in": "r²SCAN", "starting_structure": "a calculated one from the Materials Cloud three-dimensional crystals database, as copied in the data set Massive Atomic Diversity"}, "values": {"host_band_gap_eV": 1.4, "stable_charges": [1, 0], "transition_levels": [{"charges": "+1/0", "above_valence_band_eV": 1.38, "below_conduction_band_eV": 0.02, "kind": "shallow donor"}]}, "ground_state": {"method": "r²SCAN", "program": "our DFT code", "energy_above_hull_meV_per_atom": 161, "magnetic_order": "none"}, "notes_on_the_results": {"notes": ["VASP then ran HSE06 on two of the defect's structures and on the perfect cell, with the atoms held. Those are the states that were stable in r²SCAN or might become so, and the hybrid hasn't tested any other charge. The valence-band top is the perfect cell's highest level, moved by r²SCAN's step from its k-point to the true top, and the gap of 1.4 eV is HSE06's by our DFT code.", "As the Fermi level rises through the gap, the defect's charge goes from +1 to 0. (+1/0) is shallow: no deeper state of its electron was found, and a hydrogen-like model with a calculated band mass of 0.27 free-electron masses binds it by roughly 0.016 eV. No negative state was found to be stable in the gap.", "Counting from the valence-band top, the study from r²SCAN's energies, in the same gap, has (+1/0) shallow, about 0.016 eV from the conduction-band bottom by a hydrogen-like model.", "At a charge of +1, it has 8 Mg at 2.52 Å, where C had 8 Mg at 2.35 Å.", "In HSE06 some of the charge is in a band at a charge of 0, so that state is left out.", "At a charge of −1 the extra electrons spread widely from each of the search's usual starting structures that settled in PBEsol, whose conduction band lies too low. So three distorted starting structures were relaxed again at a k-point where that band lies 0.58 eV higher. None gave a settled structure with those electrons localised in the gap. A DX centre isn't ruled out.", "These further numbers aren't settled. A state at a charge of 0 isn't counted, since some of the charge is in a band. If it is counted, then by HSE06's own states, at +1 and 0, (+1/0) lies 0.40 eV inside the conduction band. The energy of so spread an electron depends on the cell. At its one k-point, the perfect crystal's lowest empty level lies 0.81 eV above the conduction-band bottom, and the electron gains up to 0.16 eV by exchange with itself."]}, "run_times": {"this_property": ["Our DFT code, r²SCAN single point (3 atoms, 6×6×6 k-mesh): 4 s on 4 vCPUs (AMD EPYC).", "Our DFT code, HSE06 single point with band energies, 2 runs (3 atoms, 7×7×7 k-mesh): 7 s (bands at 1 k-point) and 10 s (bands at 3 k-points) on 16 vCPUs (AMD EPYC).", "Our DFT code, r²SCAN single point with band energies (3 atoms, 432 k-points, bands at 4 k-points): 4 s on 4 vCPUs (AMD EPYC).", "Our DFT code, r²SCAN DFPT Γ-point phonons, permittivity and Born charges with their ground state (3 atoms, 7×7×7 k-mesh, further k-points of its own for the field's response): 9 s on 4 vCPUs (AMD EPYC).", "pydefect, finite-size charge corrections, 9 runs: 2 s each on 4 vCPUs, summing to 18 s.", "Its runs, timed or not, include those on the perfect crystal, and the semilocal search for the defect's structures."]}}